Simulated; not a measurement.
{"formula": "Sr2LaInN", "space_group": "P4/mmm", "property": "plasma frequency and Fermi velocity", "method": {"name": "r²SCAN+rVV10", "program": "The DFT code and BoltzTraP2 26.3.1", "known_error": "In our tests on 28 metals, its plasma frequencies missed the measured ones by 13% in the median and were mostly too high, most of all in the magnets Fe and FeSn, at 1.7 and 2.6 times the measured."}, "notes": ["BoltzTraP2 interpolated the bands from 1183 irreducible k-points. The sums over the Fermi surface are at 300 K, without spin–orbit coupling. The plasma frequency is Drude's, unscreened. All electrons are taken to have one mean free path λ, which isn't calculated. Correlations that make electrons heavier are left out.", "These are the figures of the magnetic order that is given, and can change much with that order."], "caution": "The crystal's structure or ground state is in some doubt; see the notes after the results.", "structure": {"cell": {"a": 5.362, "c": 4.918}, "sites": [["Sr", "2e", 0, 0.5, 0.5], ["La", "1a", 0, 0, 0], ["In", "1c", 0.5, 0.5, 0], ["N", "1b", 0, 0, 0.5]], "relaxed_in": "r²SCAN+rVV10", "starting_structure": "a calculated one from the Alexandria database"}, "values": {"plasma_frequency_eV": 2.13, "rms_fermi_velocity_1e5_m_per_s": 3.77, "resistivity_times_mean_free_path_1e-16_ohm_m2": 45.2, "lowest_plasma_frequency_eV": 2.01, "highest_plasma_frequency_eV": 2.36, "resistivity_times_mean_free_path_along_best_axis_1e-16_ohm_m2": 38.2, "resistivity_times_mean_free_path_along_worst_axis_1e-16_ohm_m2": 49.7}, "ground_state": {"method": "r²SCAN+rVV10", "program": "dft", "energy_above_hull_meV_per_atom": 59, "magnetic_order": "antiferromagnetic"}, "notes_on_the_results": {"notes": ["The plasma frequency is 2.01 eV in the ab plane and 2.36 along c, with a root mean square of 2.13. On their own k-mesh, these sums have 0.35 states per eV and atom at the Fermi level.", "The resistivity times λ is 49.7 × 10⁻¹⁶ Ω m² in the ab plane and 38.2 along c, with a harmonic mean of 45.2.", "The remaining notes are on the crystal's structure and ground state.", "Only some starts reach its moments, and DFT often gives such a metal moments that the real one lacks, so this one's may not be real."]}, "run_times": {"this_property": ["r²SCAN+rVV10 single point with band energies, 10 runs (10 atoms, 300 k-points, spin-polarised): from 14 s (bands at 40 k-points) to 58 s (bands at 320 k-points) on 16 vCPUs, summing to 5.6 min.", "BoltzTraP2, band interpolation and Boltzmann transport, 5 runs (10 atoms): from 3 s (14 bands, 40 irreducible k-points) to 17 s (16 bands, 1,183 irreducible k-points) on 4 vCPUs (AMD EPYC), summing to 33 s.", "Together these used 92 vCPU-minutes."]}}